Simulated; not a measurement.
{"property": "binding of a point defect to a dislocation", "host": "Si", "host_structure": "diamond-cubic", "dislocation": "perfect 60° dislocation", "burgers_vector": "1/2⟨110⟩, 3.85 Å long", "line": "⟨110⟩", "glide_plane": "{111}", "form": "glide set, with a 5/7 ring and its core atoms paired along the line (rings as seen along the line)", "defect": "V in place of Si", "series": ["Substitutes for Si, and its vacancy, at the perfect 60° dislocation (glide set) in Si, by defect", "V in place of Si at the dislocations of Si, by dislocation", "Substitutional V at the perfect 60° dislocation (glide set) in diamond-cubic elements, by host"], "definition": "The defect's energy in the perfect crystal less that at its best place found at the core, each over the same cell without it, so that a positive value means attraction. The defect is defined by the atoms added and removed, and may take any shape. The main value has the Fermi level at the middle of each method's own gap, and on each side the charge that HSE06 makes stable there, among those found. The cores' own bands keep their filling.", "cell": "A periodic cell of 576 atoms, 15.4 Å long along the line, has two straight dislocations of opposite sign. Each lies 18 Å from the nearest other, and the cell was strained to cancel its mean stress, except along the line. They were begun undissociated, and the cell is too small for widely split partials. One dislocation takes the defect.", "method": "Plane-wave PAW DFT in our DFT code, at 0 K, with no vibrations or spin–orbit coupling. Every run has a cutoff of 330 eV (the middle of its fade, and below the program's default for many elements) and Gaussian smearing of 0.01 eV. r²SCAN relaxed the structures, at its own lattice. The values in HSE06 and a dielectric-dependent r²SCAN hybrid (8.5% exact exchange, which is 1/ε∞ in r²SCAN) are single points on those. Each supercell's energy follows our DFT code's search for lower electronic states, magnetic ones included. The reference is a perfect supercell of 576 atoms with the same length along the line. Forces are under 0.02 eV/Å, at the k-point (¼, ¼, ¼). Charged cells have Kumagai and Oba's correction, with r²SCAN's static permittivity (a mean of 11.7), and the two cells are aligned by the potential at the atoms farthest from the cores. A charge counts only where our own test finds its carriers bound to the defect, and not spread through the cell or along a core. A carrier that only a hybrid's own relaxation would trap is missed.", "search": "At the core the learned potential PET-OMat made 79 relaxations, from unlike sites and from random leaps. At each charge of the main search another learned potential relaxed 59 starts. DFT relaxed 16 structures: the lowest of those and some sites picked for their strain or bonding, and at other charges its own lowest and some with a bond opened, and some for their likeness to the crystal's best. The perfect crystal was searched likewise, with 9 in DFT. At the charge 0 at the core, HSE06 was also run on a structure of higher spin (7 Si at 2.44–2.81 Å, 2.3 Å from the core's middle), which in r²SCAN has 3 μB and lies 0.03 eV above the best. Each hybrid that ran at that charge takes the lower of the two, which in HSE06 and the dielectric-dependent r²SCAN hybrid is that structure.", "known_errors": "This kind of calculation missed its small check against measurements. In Si, r²SCAN binds neutral O 44% and neutral B 90% more strongly than measured, and neutral Au 53% more weakly, though measurements average over sites. A weaker check of sites, mostly against images of nitride alloys, passed with 9 of 10: in eight cases in GaN, AlN and diamond (four from one experiment) r²SCAN puts the solute on the observed side of the core, as its size alone would, and in GaN it picks the dislocation that gathers more Al, but not the one that gathers more Mg. Binding energies in other hosts, and the charge levels, are unchecked. In 15 repeats, a cell with 1.8 times the atoms changed r²SCAN's binding by 0.025 eV (3%) on average, and by up to 0.08 eV (20%) for a charged dopant in GaAs. In 5, a longer line changed it by 0.016 eV (1%) on average. In 29 random cases, two searches from different seeds, one twice as wide and neither with exchanges of atoms, gave main values within 0.05 eV in 25. For a vacancy and an interstitial in SiC they differed by 0.6 and 0.7 eV (19 and 66%). In 6 cases the energy at some charge differed by over 0.1 eV, so the other charges and the levels are less sure. On 67 bindings in 14 semiconductors, r²SCAN in VASP differed by 0.024 eV (2%) on average, and at most by 0.18 eV (43%), for Cu in InP. That leaves out five in which VASP ended in another spin state, and those in which it gave no value. In 58 tests of r²SCAN, PBEsol and RPBE on small cells, these settings gave forces within 0.5% of those at 600 eV with the default cores.", "doubts": ["Some of these results are doubtful; see the notes after them."], "charge": {"at_the_core": 0, "in_the_perfect_crystal": -1}, "binding_energy_eV": {"r²SCAN": 1.24, "HSE06": 1.31, "dielectric-dependent r²SCAN hybrid": 1.2}, "agreement": "All find attraction. They span 0.11 eV, or 9% of their mean size.", "by_charge": {"+1": {"r²SCAN at the core": "7 Si at 2.38–2.70 Å, 0.0 μB, but not stable while the clean core is neutral, so the core itself may hold these carriers", "r²SCAN in the perfect crystal": "4 Si at 2.37–2.66 Å, 0.0 μB, and metastable, as freeing carriers to a band gains 0.45 eV"}, "0": {"r²SCAN at the core": "7 Si at 2.40–2.67 Å, 1.0 μB", "r²SCAN in the perfect crystal": "4 Si at 2.44 Å, 1.0 μB", "binding_eV": {"r²SCAN": 1.53, "HSE06": 1.65}}, "−1": {"r²SCAN at the core": "4 Si at 2.44–2.53 Å, 2.0 μB, and metastable, as freeing carriers to a band gains 0.25 eV", "r²SCAN in the perfect crystal": "4 Si at 2.43 Å, 2.0 μB"}}, "charge_levels": {"about": "Transitions between the charges that count, in eV above the perfect crystal's valence edge, so with no shallow, hydrogen-like ones. HSE06 has only the charges that r²SCAN makes stable, or nearly so, in or near its gap, at the core or in the crystal. The core's are given only within the window in which the clean core stays neutral, as judged by the clean array's bands and by opening a bond to trap two carriers.", "r²SCAN": {"crystal's_gap": 0.77, "in_the_perfect_crystal": {"0/−1": 0.1}, "window": [0.21, 0.34], "at_the_core": "none found", "binding_eV_with_the_Fermi_level_at_the_window's_ends": [1.41, 1.28]}, "HSE06": {"crystal's_gap": 1.15, "in_the_perfect_crystal": {"0/−1": 0.23}, "window": [0.23, 0.73], "at_the_core": "none found", "binding_eV_with_the_Fermi_level_at_the_window's_ends": [1.65, 1.16]}}, "by_place": {"about": "r²SCAN's binding at each unlike place that it relaxed, with the charge 0 there and in the perfect crystal. It leaves out 3 where the defect didn't hold that charge or the other dislocation changed, which may be lower.", "columns": ["x from the core's middle (Å)", "y", "the clean site's volume (% over the crystal's)", "nearest atoms", "binding (eV)"], "rows": [[-1.2, 1.0, 2.6, "7 Si at 2.40–2.67 Å", 1.53], [-1.5, 1.8, -0.3, "7 Si at 2.44–2.81 Å, with 3 μB, for 1 in the crystal", 1.49], [0.0, -0.1, 1.1, "6 Si at 2.42–2.71 Å, with 3 μB, for 1 in the crystal", 1.17], [-1.6, 3.5, -9.1, "5 Si at 2.32–2.71 Å", 0.73]]}, "structures_in_r²SCAN": {"about": "Of the main states. Atoms are given in Å from the guest, with z along the line, and at the core y normal to {111}. The crystal's nearest neighbours are 2.36 Å apart. A Löwdin charge depends on its basis, and suits only a comparison of the two places.", "clean_core": {"period_ang": 7.7, "in_7.70_ang_of_line": {"rings_of_3_4_5_or_7_atoms": {"5": 5, "7": 6}, "atoms_without_their_four_usual_neighbours": {}}, "shortest_and_longest_bonds_ang": {"Si–Si": [2.28, 2.54]}, "least_and_greatest_bond_angle_deg": [91, 138]}, "at_the_core": {"ang_from_the_core's_middle": 1.6, "side": "the extra half-plane's (compressed)", "clean_site's_Voronoi_volume_percent_over_the_crystal's": 2.6, "clean_site's_neighbours": {"Si": 4}, "electron's_potential_energy_at_the_clean_site_over_the_far_atoms'_eV": 0.08, "nearest_atoms": "7 Si at 2.40–2.67 Å", "ang_off_its_site": 1.06, "host_atoms_that_moved_over_0.3_bonds": 0, "Lowdin_charge_e": 0.59, "moment_added_to_the_cell_muB": 1.0, "guest's_Hirshfeld_moment_muB": 1.06, "atoms": ["V 0.00 0.00 0.00", "Si 0.89 -0.58 2.15", "Si 0.39 1.41 -1.91", "Si -1.06 -1.62 -1.48", "Si -0.73 2.41 0.06", "Si 2.45 -0.63 -0.53", "Si -2.37 -1.00 0.42", "Si 0.32 1.71 2.03", "Si -2.78 1.38 0.21", "Si -1.12 -1.69 2.42", "Si 3.37 1.53 -0.33", "Si 2.44 2.48 1.61", "Si 2.45 2.37 -2.26", "Si -0.56 -3.95 -1.17", "Si -2.32 -0.90 -3.39"]}, "in_the_perfect_crystal": {"nearest_atoms": "4 Si at 2.43 Å", "ang_off_its_site": 0.0, "host_atoms_that_moved_over_0.3_bonds": 0, "Lowdin_charge_e": 0.72, "moment_added_to_the_cell_muB": 2.0, "guest's_Hirshfeld_moment_muB": 1.9, "charge_correction_eV": 0.06, "atoms": ["V 0.00 0.00 0.00", "Si 1.15 -0.81 1.98", "Si 1.15 -0.81 -1.98", "Si -2.30 -0.81 0.00", "Si 0.00 2.43 0.00", "Si 0.01 -0.01 3.86", "Si 0.01 -0.01 -3.86", "Si -3.36 -0.01 1.93", "Si -3.35 -0.01 -1.93", "Si -1.11 3.17 1.93", "Si -1.11 3.17 -1.93", "Si 2.23 3.16 0.00", "Si -2.24 -3.15 0.00", "Si 3.35 -0.01 1.94", "Si 3.35 -0.01 -1.94", "Si 1.12 -3.16 1.94", "Si 1.12 -3.16 -1.94"]}}, "notes_on_the_results": {"doubts": ["The main value in HSE06 and the dielectric-dependent r²SCAN hybrid is for another structure at the core, which was relaxed with 3 μB, while r²SCAN's has 1.", "In r²SCAN the clean cell would itself take up charge at that Fermi level, so the neutral line isn't the true reference there."]}, "run_times": ["r²SCAN relaxation of the host alone in the dipole's cell, with a search for lower electronic states, in our DFT code (576 atoms): 521 s on 32 vCPUs (Intel Xeon).", "a search of a defect's sites and shapes, with the learned potential PET-OMat, 2 runs (576 atoms): 163 to 221 s each on 16 vCPUs (AMD EPYC).", "r²SCAN relaxation of the defect in the dipole's cell, with a search for lower electronic states, in our DFT code, 16 runs (576 atoms): 45 to 152 s each on one H100.", "relaxations with a learned potential, and not DFT, 6 runs (576 atoms): 4 to 12 s each on one shared H100.", "r²SCAN relaxation of the host after the guest has left, in the dipole's cell, with a search for lower electronic states, in our DFT code, 3 runs (576 atoms): 28 to 31 s each on one H100.", "HSE06 single point of the defect in the dipole's cell, with a search for lower electronic states, in our DFT code, 4 runs (576 atoms): 114 to 311 s each on one H100.", "HSE06 single point of the host alone in the dipole's cell, with a search for lower electronic states, in our DFT code (576 atoms): 46 s on one H200.", "r²SCAN relaxation of carriers that the clean core traps, in the dipole's cell, with a search for lower electronic states, in our DFT code, 2 runs (576 atoms): 480 to 506 s each on 32 vCPUs (AMD EPYC).", "dielectric-dependent r²SCAN hybrid single point of the defect in the dipole's cell, with a search for lower electronic states, in our DFT code, 2 runs (576 atoms): 106 to 141 s each on one H100.", "dielectric-dependent r²SCAN hybrid single point of the host alone in the dipole's cell, with a search for lower electronic states, in our DFT code (576 atoms): 60 s on one H200.", "r²SCAN relaxation of the host alone in the perfect supercell, with a search for lower electronic states, in our DFT code (576 atoms): 321 s on 32 vCPUs (AMD EPYC).", "r²SCAN relaxation of the defect in the perfect supercell, with a search for lower electronic states, in our DFT code, 9 runs (576 atoms): 48 to 272 s each on one H100.", "HSE06 single point of the defect in the perfect supercell, with a search for lower electronic states, in our DFT code, 2 runs (576 atoms): 68 to 451 s each on one H100.", "HSE06 single point of the host alone in the perfect supercell, with a search for lower electronic states, in our DFT code (576 atoms): 47 s on one H100.", "dielectric-dependent r²SCAN hybrid single point of the defect in the perfect supercell, with a search for lower electronic states, in our DFT code (576 atoms): 76 s on one H100.", "dielectric-dependent r²SCAN hybrid single point of the host alone in the perfect supercell, with a search for lower electronic states, in our DFT code (576 atoms): 56 s on one H200."]}